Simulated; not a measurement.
{"formula": "Ag3AsSe4", "space_group": "Pmn2_1", "property": "electric field gradients and quadrupole couplings", "method": {"name": "r²SCAN+rVV10", "program": "dft", "known_error": "In our tests on 74 crystals, 83 quadrupole couplings of various elements lay typically 10% from the measured ones, and within 25% four times in five, though small ones can be far off."}, "notes": ["The gradients are for atoms at rest. Vzz is the tensor's principal value of largest size. A coupling is the size of eQVzz/h, for the isotope's tabulated quadrupole moment Q (Stone, IAEA, INDC(NDS)-0833, 2021). A site's number counts its element's sites in the structure's order.", "The remaining notes are on the crystal's structure and ground state.", "r²SCAN+rVV10 puts Cu's and Ag's filled d levels too high, so such a compound's gap is typically 0.6 to 1.1 eV too narrow, and can close."], "caution": "Some of these results are doubtful; see the notes after them.", "structure": {"cell": {"a": 7.97, "b": 7.409, "c": 6.664}, "sites": [["Ag", "2a", 0, 0.1627, 0], ["Ag", "4b", 0.2001, 0.2792, 0.3701], ["As", "2a", 0, 0.7996, 0.3993], ["Se", "2a", 0, 0.0755, 0.5756], ["Se", "2a", 0, 0.8132, 0.0466], ["Se", "4b", 0.2354, 0.6292, 0.4978]], "relaxed_in": "r²SCAN+rVV10", "starting_structure": "a guess, made by putting other elements into another crystal's structure, and relaxing or resizing it with learned potentials"}, "values": {"sites": {"Ag1": {"Vzz_1e21_V_per_m2": 9.8, "asymmetry": 0.24}, "Ag2": {"Vzz_1e21_V_per_m2": -7.67, "asymmetry": 0.73}, "As": {"Vzz_1e21_V_per_m2": 0.45, "asymmetry": 0.82, "Vzz_axis": "at 45° to its shortest bond (to Se)", "isotope": "75As", "quadrupole_coupling_size_MHz": 3.42, "highest_NQR_line_MHz": 1.89}, "Se1": {"Vzz_1e21_V_per_m2": 45.9, "asymmetry": 0.43}, "Se2": {"Vzz_1e21_V_per_m2": 46.4, "asymmetry": 0.19}, "Se3": {"Vzz_1e21_V_per_m2": 42.3, "asymmetry": 0.5}}}, "ground_state": {"method": "r²SCAN+rVV10", "program": "dft", "energy_above_hull_meV_per_atom": 39, "magnetic_order": "none"}, "notes_on_the_results": {"notes": ["By Löwdin's projections, As's p orbital along the axis of Vzz holds 0.95 electrons, and the two across it 0.96 each on average. These counts move charge from anions to cations, so they compare only between sites with like neighbours, and to about 0.03 electron. In our tests an imbalance of under 0.2 electron followed the gradient poorly.", "Where the asymmetry is near 1, Vzz's sign and axis say little.", "The remaining notes are on the crystal's structure and ground state.", "An estimate puts this formula's other structure higher. It rests on a stored DFT result in the DFT code's r²SCAN, shifted by a fit to the scale of the DFT code's r²SCAN+rVV10. Only the shift depends on a structure that a learned potential relaxed."]}, "run_times": {"this_property": ["r²SCAN+rVV10 single point with electric field gradients (16 atoms, 120 k-points): 20 s on 16 vCPUs (AMD EPYC).", "r²SCAN+rVV10 single point (16 atoms, 120 k-points): 32 s on 16 vCPUs (AMD EPYC).", "Together these used 14 vCPU-minutes."]}}